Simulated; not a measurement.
{"formula": "Y8Ge3Te4Se", "space_group": "R-3m", "property": "optical response and colour of a metal", "method": {"name": "r²SCAN+rVV10", "program": "dft", "known_error": "In our tests on 21 metals, its reflectance near 633 nm missed the measured one by 4 percentage points in the median, but by 19 to 28 in copper, TiN and AuAl₂, and in an earlier test by 38 in VN."}, "notes": ["The spectrum is that of independent particles, without local fields or spin–orbit coupling. The free electrons' damping isn't calculated, but taken as 0.1 eV. The transitions between bands are smeared by 0.1 eV, and their lifetimes, which would smooth peaks and dips, are left out.", "A reflectance is a flat surface's at normal incidence, and the colour is that of its mirror reflection in daylight. They and ε are means over polarisations. The film is free-standing and has that mean ε, and the sunlight is AM1.5G. The sphere is far smaller than the wavelength, and a value for a range is a mean over photon energy.", "The lowest plasmon is taken as the first energy at which ε₁ rises through zero with an ε₂ under 2, or under 5 if that zero is sharp. The strongest peak of energy loss can lie far higher."], "structure": {"cell": {"a": 8.429, "c": 21.133}, "sites": [["Y", "6c", 0, 0, 0.2401], ["Y", "18h", 0.1625, 0.8375, 0.0932], ["Ge", "9d", 0.5, 0, 0.5], ["Te", "3a", 0, 0, 0], ["Te", "9e", 0.5, 0, 0], ["Se", "3b", 0, 0, 0.5]], "relaxed_in": "r²SCAN+rVV10", "starting_structure": "a calculated one from the Alexandria database"}, "values": {"unscreened_plasma_energy_of_free_electrons_eV": 3.3, "least_unscreened_plasma_energy_over_polarisations_eV": 3.04, "polarisation_of_plasmon_and_onset": "across c", "lowest_plasmon_eV": 0.94, "interband_onset_eV": null, "width_of_clear_window_above_plasmon_eV": 0.0, "reflectance_percent": {"450 nm": 32, "550 nm": 33, "633 nm": 37, "650 nm": 37}, "permittivity_at_633_nm": {"ε1": 6.7, "ε2": 10}, "interband_ε2": {"0.5 eV": 4.5, "0.75 eV": 1.1, "1 eV": 1.5, "1.25 eV": 5.0, "1.5 eV": 8.4, "2 eV": 10, "3 eV": 7.2, "5 eV": 9.9}, "colour_CIELAB": {"L*": 65, "a*": 2, "b*": 3, "C*": 3}, "sunlight_absorbed_by_an_opaque_piece_percent": 63, "daylight_through_a_10_nm_film_percent": 43, "width_of_hyperbolic_range_eV": 0.0, "absorption_of_a_small_sphere_in_water_um2_per_um3": {"400 to 700 nm": 14, "700 to 1350 nm": 5.8}, "mean_interband_ε2_from_800_to_2500_nm": 3.5}, "ground_state": {"method": "r²SCAN+rVV10", "program": "dft", "energy_above_hull_meV_per_atom": 0, "magnetic_order": "none"}, "notes_on_the_results": {"notes": ["The free electrons' plasma energy is 3.30 eV (3.4 across c and 3.0 along c). The plasmon is given for light polarised across c, where the crystal conducts best. With the transitions between bands, the lowest plasmon lies at 0.94 eV, where that polarisation's ε₁ rises through zero and ε₂, with the free electrons' part, is 2.7. With such a loss a zero counts only if its width is under a fifth of its energy, and this one's width is 0.12 eV, which depends on the assumed damping. By axis, the lowest plasmons are: 0.94 eV across c and 0.85 eV along c.", "Up to 8 eV, the mean ε₂ of the transitions between bands has local peaks of 10 at 1.9 eV and 10 at 4.8 eV. For light polarised across c, the ε₂ of the transitions between bands is already over 1 at 0.3 eV, the lowest energy that is looked at, so no onset is given. It is over 1 at the plasmon, so no clear window, in which it would stay under 1, opens there.", "Between 0.5 and 5 eV, a small sphere of it in water absorbs with its most prominent peak at 0.87 eV, where its cross-section for each volume is 25 μm² per μm³ and ε is −3.3 + 2.8i for the polarisation that absorbs most. By 5 eV that cross-section has risen further, to 41. The sphere's plasmon needs ε₁ near −3.5 and a small ε₂.", "From 5.50 eV to 5.87 eV, ε₁ is negative for one polarisation and positive for another, and that is the widest of several such stretches. But to count as hyperbolic it has to be larger in size than ε₂ in both, and no such range is 0.05 eV wide. Within that stretch it comes nearest at 5.64 eV, where ε is −1.2 + 9.1i across c and 1.1 + 8.3i along c."]}, "run_times": {"this_property": ["r²SCAN+rVV10 single point with independent-particle optics (16 atoms, 5×5×5 k-mesh, 266 bands, k·p interpolation between the k-points): 43 s on 16 vCPUs (AMD EPYC)."]}}